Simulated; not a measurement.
{"formula": "RhPSe", "space_group": "P2_13", "property": "second-order optical susceptibility", "method": {"name": "r²SCAN perturbation theory to third order, for the electrons at low frequency with the ions held", "program": "The DFT code, with our own scripts for the figures over directions", "known_error": "In our tests on CdTe, ZnGeP₂, GaAs and ZnO, whose gaps in r²SCAN are under 1.5 eV, the largest entries were 1.2, 1.2, 1.35 and 3.2 times those measured with infrared light (ZnO's by Zu et al., arXiv:2304.14532), and a smaller entry was far rougher."}, "notes": ["The response has local fields but no excitons, and keeps r²SCAN's own gap, which is about 1.7 eV on its k-mesh, though a mesh can miss the band edges.", "d is half of χ⁽²⁾, in Voigt's notation with x, y and z along a, b and c. Symmetry, and Kleinman's at low frequency, gives the entries that aren't listed, and all change sign in the inverted crystal.", "A powder's d is Kurtz and Perry's root mean square over orientations, which ignores phase matching. The largest d is a size, without its sign.", "A direction in square brackets is a lattice vector's.", "The remaining notes are on the crystal's structure and ground state.", "A real form can lie above another if it is made at high pressure or temperature. DFT can also misrank two forms, as r²SCAN puts rutile above anatase, and hcp Co above bcc.", "The gap in r²SCAN is typically 20 to 30% too narrow, by our tests."], "values": {"powder_d_pm_per_V": 16.7, "largest_d_with_pump_and_harmonic_polarised_alike_pm_per_V": 22.8, "light_polarised_for_that_d": "along [111]", "d_pm_per_V": {"d14": -19.7}, "refractive_index": 4.166, "miller_ratio_pm_per_V": 0.004}, "structure": {"cell": {"a": 5.826}, "sites": [["Rh", "4a", 0.0138, 0.0138, 0.0138], ["P", "4a", 0.6135, 0.6135, 0.6135], ["Se", "4a", 0.3847, 0.3847, 0.3847]], "relaxed_in": "r²SCAN", "starting_structure": "a calculated one from the Materials Project"}, "ground_state": {"method": "r²SCAN", "program": "dft", "energy_above_hull_meV_per_atom": 20, "magnetic_order": "none"}, "notes_on_the_results": {"notes": ["Miller's ratio is the powder's d over the cube of the mean linear susceptibility. The run bounds its own numerical error at 0.05 pm/V in an entry of d.", "The remaining notes are on the crystal's structure and ground state.", "The crystal lies 20 meV per atom above another structure of this formula, one from Alexandria in space group Pca2_1."]}, "run_times": {"this_property": ["r²SCAN DFPT Raman tensors and χ⁽²⁾ with their ground state (12 atoms, 4×4×4 k-mesh, 7×7×7 k-mesh for the density and further k-points of its own for the field's response): 2.9 min on 16 vCPUs (AMD EPYC)."]}}